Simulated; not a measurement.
{"formula": "K2CaHgCl6", "space_group": "R3", "property": "relaxed structure and formation energy", "method": {"name": "r²SCAN+rVV10", "program": "dft"}, "notes": ["A learned potential took the relaxation's first steps, and DFT finished it. No distortion of lower symmetry was looked for, except any that an order of spins or orbitals brings, so the crystal may be unstable against one.", "The values with spin–orbit coupling rest on a further run, with no atom moved. All the others leave it out.", "The hull is built from a list of measured and predicted phases of these elements, in the same method. Most of those were relaxed by a learned potential and then loosely by DFT, which in a few left the potential's cell as it was.", "A label such as K1 counts that element's sites, in the structure's order.", "The formation energy is relative to bcc K, fcc Ca, solid Hg and Cl₂ molecules.", "Our list of phases has no other structure of this formula, so none was compared.", "The gap of a halide in r²SCAN+rVV10 is typically 25 to 35% too narrow, by our tests."], "values": {"formation_energy_eV_per_atom": -2.002, "energy_above_hull_meV_per_atom": 44, "cohesive_energy_eV_per_atom": 3.27, "band_gap_eV": 3.37, "gap_is_direct": false, "least_direct_gap_eV": 3.58, "density_g_per_cm3": 3.13, "volume_Å3_per_atom": 28.16, "magnetic_order": "none", "formation_energy_with_spin_orbit_eV_per_atom": -1.998, "band_gap_with_spin_orbit_eV": 3.34, "least_direct_gap_with_spin_orbit_eV": 3.55, "dimensions_of_bonding": 3, "is_polar": true, "nearest_neighbours_Å": {"Hg–Cl": 2.64, "Ca–Cl": 2.69, "K–Cl": 3.08}, "neighbours": {"K1": "6 Cl (3 at 3.09 and 3 at 3.30 Å)", "K2": "6 Cl (3 at 3.08 and 3 at 3.37 Å)", "Ca": "6 Cl (3 at 2.69 and 3 at 2.72 Å) [CaCl₆ octahedron, angles 87 to 96°]", "Hg": "6 Cl (3 at 2.64 and 3 at 2.69 Å) [HgCl₆ octahedron, angles 87 to 96°]", "Cl1": "1 Hg at 2.64 Å, 1 Ca at 2.72 Å and 2 K at 3.09 and 3.37 Å", "Cl2": "1 Ca at 2.69 Å, 1 Hg at 2.69 Å and 2 K at 3.08 and 3.30 Å"}, "lowest_mixture_of_other_formulas": [{"formula": "KCaCl3", "space_group": "Cmcm", "share_of_atoms": 0.5, "formation_energy_eV_per_atom": -2.634, "structure_is_by_analogy": true}, {"formula": "KHgCl3", "space_group": "Pnma", "share_of_atoms": 0.5, "formation_energy_eV_per_atom": -1.458, "structure_is_by_analogy": true}], "energy_above_that_mixture_meV_per_atom": 44}, "structure": {"cell": {"a": 7.408, "c": 17.776}, "sites": [["K", "3a", 0, 0, 0], ["K", "3a", 0, 0, 0.4955], ["Ca", "3a", 0, 0, 0.7291], ["Hg", "3a", 0, 0, 0.2299], ["Cl", "9b", 0.0817, 0.3391, 0.3056], ["Cl", "9b", 0.0847, 0.7398, 0.8066]], "relaxed_in": "r²SCAN+rVV10", "before_relaxation": {"source": "a calculated one from the Alexandria database", "space_group": "R3", "cell": {"a": 7.496, "c": 18.406}, "sites": [["K", "3a", 0, 0, 0], ["K", "3a", 0, 0, 0.4968], ["Ca", "3a", 0, 0, 0.725], ["Hg", "3a", 0, 0, 0.2257], ["Cl", "9b", 0.0833, 0.3401, 0.3012], ["Cl", "9b", 0.0854, 0.741, 0.8019]]}}, "notes_on_the_results": {"notes": ["Through its 6 Cl, Ca shares corners with 6 Hg. Through its 6 Cl, Hg shares corners with 6 Ca. That count leaves out K.", "No moments survive from a start with parallel spins.", "The band gap is indirect, from the zone-boundary point k = (0.5, 0, 0.5) to Γ. The least direct gap lies at Γ. Here k is in the reciprocal axes of the conventional cell."], "on_the_method": {"known_error": "On compounds with a large volume per atom in our tests, it missed measured formation enthalpies by 0.06 eV per atom and volumes by 1.7% on average. Its competing phases and elements may have used any of our builds. Put on one zero, their energies agreed within 0.13 meV per atom in nine of ten, but about one magnetic run in fifty ended in another state."}}, "run_times": {"relaxation_and_ground_state": ["The learned potential PET-MAD, first guess at the structure, which DFT may not use (10 atoms): 13 s on 4 vCPUs (AMD EPYC).", "r²SCAN+rVV10 single point, 3 runs (10 atoms): from 7 s (3×3×3 k-mesh) to 19 s (5×5×5 k-mesh) on 4 vCPUs (Intel Xeon), summing to 44 s.", "r²SCAN+rVV10 relaxation (10 atoms, 3×3×3 k-mesh, 6 steps): 18 s on 4 vCPUs (Intel Xeon).", "r²SCAN+rVV10 single point with band energies, 2 runs (10 atoms, 50 k-points): 12 s (bands at 10 k-points) and 20 s (bands at 41 k-points) on 4 vCPUs (Intel Xeon).", "r²SCAN+rVV10+SOC single point with band energies (10 atoms, 3×3×3 k-mesh, bands at 9 k-points): 10 s on 16 vCPUs (Intel Xeon).", "Together these used 9.8 vCPU-minutes."]}}